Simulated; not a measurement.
{"fragment": "CFCO", "formula": "C2OF", "face": "Rh(211)", "about": "Part of a network of reactions for the thermal atomic layer deposition of Rh on itself. The slab was cut from the crystal at rev-vdW-DF2's lattice (a = 3.811 Å), and is 8.4 Å thick, with its lowest 50% of atoms held. It has (111) terraces three atoms wide, between (100) steps. In rev-vdW-DF2's tests of this slab with Cl, CO and an adatom, a finer k-mesh than the energies' moved an energy of adsorption by up to 0.02 eV (1.3%), a wider cell (where the site was the same) by 0.006 eV (0.4%), and more held layers by 0.03 eV (1.7%), where the percentages are of those energies' mean size. The clean slab has no moment in rev-vdW-DF2, but r²SCAN+rVV10 has a magnetic state that is 2 meV an atom lower, which isn't used.", "method": "Plane-wave PAW DFT. rev-vdW-DF2 made the structures and vibrations, from starts that learned potentials proposed, and r²SCAN+rVV10, optB88-vdW and RPBE are single points on those structures. optB88-vdW is close kin to rev-vdW-DF2, so their agreement shows little, and RPBE has no dispersion, so it binds large fragments too weakly. A star marks what is adsorbed. Each fragment is alone in its cell on a clean face, where a film that grows is crowded and rough. Energies are electronic, with no zero-point energy unless they say so. The slab is Rh72, with its lowest 36 atoms held, in a cell of 1.07 nm² by 25 Å, with a dipole correction. Its k-mesh is 2×2 shifted for structures and 3×3 for energies, which are extrapolated from a Gaussian smearing of 0.2 eV. Each energy had a search for lower electronic states. rev-vdW-DF2's also tested for a magnet, and the other methods have spin only where it found one. Free molecules and solids were relaxed in rev-vdW-DF2 too, in cells and meshes of their own, and each method has one cutoff for them and the slab. Atoms count as bonded within 1.22 times the sum of their covalent radii plus 0.1 Å, and hollows of different stacking aren't told apart. Wavenumbers are with the slab held still, so by the reduced mass the stretch of a bond to one of its atoms is too low, by up to about half where that atom is much the lighter.", "search": "The learned potential PET-MAD relaxed 112 starts, which were made by docking it at random sites. It then tried 64 changes to the lowest. Another learned potential relaxed 144 more starts. DFT relaxed 5 of the proposed structures.", "known_errors": ["Against 9 binding energies of H, O and small molecules on Ru, Rh and Ir, derived from measurements, the mean absolute error was 0.33 eV (29% of the mean size) in rev-vdW-DF2, 0.49 (43%) in r²SCAN+rVV10, 0.33 (29%) in optB88-vdW and 0.29 (25%) in RPBE. In rev-vdW-DF2, all of them were too strong. RPBE's error is mostly that of NH₃ and two alkanes, which it binds too weakly or not at all. In rev-vdW-DF2, 7 differences between them of over 0.2 eV (0.61 on average) were 25% off, and 100% had the right sign. So rev-vdW-DF2 missed our pass mark (0.2 eV and 25%, with differences under 50% off and 85% right in sign). Trends between faces are barely tested. No measured case had a halogen, a precursor or a large ligand, or was on Mo or a compound.", "A random 75 early fragments were searched again, about three times as hard and from another seed. In rev-vdW-DF2 that found a state over 0.1 eV lower (3% of a mean formation energy) in 6 of them, by at most 0.8 eV. The larger ones among them had had about 50 to 65 starts on PET-MAD, where later ones have 112."], "first_starts_that_became_something_else_on_PET-MAD": {"CF* + CO*": 8}, "formation_energy_eV": {"reaction": "H2O(g) + 2 CH4(g) + HF(g) → CFCO* + 5.5 H2(g)", "rev-vdW-DF2": 2.7, "r²SCAN+rVV10": 2.84, "optB88-vdW": 2.72, "RPBE": 3.94, "range": "1.24 eV, 41% of their mean size (0.14 eV without RPBE)", "signs": "agree"}, "in_rev-vdW-DF2": {"bonded": "O to 1 Rh; C to 3 Rh; C to 2 Rh", "bonds_to_the_slab_Å": {"O1–Rh(s)": [2.07], "C2–Rh(s)": [2.17, 2.17, 2.45], "C3–Rh(s)": [2.02, 2.02]}, "own_bonds_Å": {"O1–C2": 1.28, "C2–C3": 1.46, "C3–F4": 1.36}, "bader_charge_e": -0.66, "bader_charges_e": {"O1": -0.99, "C2": 0.56, "C3": 0.37, "F4": -0.61}, "work_function_eV": {"clean": 5.15, "with_it": 5.49}, "d_band_centre_of_the_bonded_atoms_when_clean_eV": -1.76, "largest_move_of_a_slab_atom_Å": 0.1, "wavenumbers_cm-1": "128 151 178 263 306 344 419 481 747 939 1061 1304", "poses_and_their_eV_above_it_on_the_structures_mesh": [["O to 1 Rh; C to 3 Rh; C to 2 Rh", 0.0], ["O to 1 Rh; C to 1 Rh; C to 2 Rh", 0.2], ["C to 2 Rh (×2)", 0.36], ["O to 2 Rh; C to 2 Rh (×2)", 0.45]], "structure_Å": "O1 0.00 0.00 1.09; C2 -0.69 -0.85 0.43; C3 -1.53 -1.87 1.07; F4 -1.52 -1.86 2.43; Rh(s) 0.68 0.84 -0.68; Rh(s) -1.79 -0.09 -1.28; Rh(s) 0.27 -1.77 -1.28; Rh(s) -1.18 -3.57 0.05; Rh(s) -3.27 -1.87 0.05"}, "run_times": ["a search for a fragment's poses with the learned potential PET-MAD (76 atoms): 817 s on 16 vCPUs (Intel Xeon).", "relaxations with a learned potential, and not DFT (76 atoms): 18 s on one shared H100.", "rev-vdW-DF2 relaxation of a slab, 6 runs (72 to 76 atoms): 34 to 281 s each on 16 vCPUs (AMD EPYC, Intel Xeon).", "rev-vdW-DF2 single point on a slab, with a search for lower electronic states, 3 runs (72 to 76 atoms): 25 to 363 s each on 16 vCPUs (AMD EPYC).", "r²SCAN+rVV10 single point on a slab, with a search for lower electronic states, 2 runs (72 to 76 atoms): 122 to 190 s each on 16 vCPUs (AMD EPYC).", "optB88-vdW single point on a slab, with a search for lower electronic states, 2 runs (72 to 76 atoms): 38 to 54 s each on 16 vCPUs (AMD EPYC).", "RPBE single point on a slab, with a search for lower electronic states, 2 runs (72 to 76 atoms): 29 to 83 s each on 16 vCPUs (AMD EPYC, Intel Xeon).", "rev-vdW-DF2 force constants of an adsorbate by finite differences in the DFT code (76 atoms): 479 s on 16 vCPUs (AMD EPYC)."]}